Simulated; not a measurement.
{"formula": "Sc2CuSi2", "space_group": "C2/m", "property": "electric field gradients and quadrupole couplings", "method": {"name": "r²SCAN", "program": "dft", "known_error": "In our tests on 74 crystals, none a known magnet or with a U, 83 quadrupole couplings lay typically 10% from the measured ones, but small ones can be far off, and in four salts with nearly degenerate d orbitals Fe's Mössbauer splittings were mostly 1.6 to 3 times too large."}, "notes": ["The gradients are for atoms at rest. Vzz is the tensor's principal value of largest size. A coupling is the size of eQVzz/h, for the isotope's tabulated quadrupole moment Q (Stone, IAEA, INDC(NDS)-0833, 2021). A site's number counts its element's sites in the structure's order.", "The gradients are those of the magnetic state, whose order, uneven filling of the orbitals or slight distortion can give a site a gradient or an asymmetry that the structure's symmetry forbids. Where it makes a site's atoms differ, the largest is given. An NQR line leaves out the hyperfine field of that order, which would split it."], "caution": "The crystal's structure or ground state is in some doubt; see the notes after the results.", "structure": {"cell": {"a": 9.858, "b": 3.997, "c": 9.504, "beta": 118.02}, "sites": [["Sc", "4i", 0.0026, 0, 0.3244], ["Sc", "4i", 0.1856, 0, 0.0997], ["Cu", "4i", 0.278, 0, 0.6425], ["Si", "4i", 0.3612, 0, 0.4311], ["Si", "4i", 0.4794, 0, 0.1159]], "relaxed_in": "r²SCAN", "starting_structure": "a calculated one from the Alexandria database"}, "values": {"sites": {"Sc1": {"Vzz_1e21_V_per_m2": 1.22, "asymmetry": 0.58, "isotope": "45Sc", "quadrupole_coupling_size_MHz": 6.48, "highest_NQR_line_MHz": 1.34}, "Sc2": {"Vzz_1e21_V_per_m2": 1.5, "asymmetry": 0.71, "isotope": "45Sc", "quadrupole_coupling_size_MHz": 7.96, "highest_NQR_line_MHz": 1.61}, "Cu": {"Vzz_1e21_V_per_m2": 1.29, "asymmetry": 0.72, "Vzz_axis": "at 84° to its shortest bond (to Si)", "isotope": "63Cu", "quadrupole_coupling_size_MHz": 6.88, "highest_NQR_line_MHz": 3.73}, "Si1": {"Vzz_1e21_V_per_m2": 2.89, "asymmetry": 0.12}, "Si2": {"Vzz_1e21_V_per_m2": 2.62, "asymmetry": 0.76}}}, "ground_state": {"method": "r²SCAN", "program": "dft", "energy_above_hull_meV_per_atom": 21, "magnetic_order": "ferromagnetic", "kind_of_order_is_decided_in_this_method": false}, "notes_on_the_results": {"notes": ["By Löwdin's projections, Cu's d orbitals hold 9.67 electrons, and dxy + dx²−y² − (dxz + dyz)/2 − dz² is −0.03, with z along the axis of Vzz. These counts move charge from anions to cations, so they compare only between sites with like neighbours, and to about 0.03 electron. A positive imbalance makes Vzz more positive, but uneven p orbitals, which aren't counted, often outweigh it.", "At Sc1, Sc2, Si1 and Si2, a coarser mesh of k-points may change the gradient by up to a quarter, or by 0.04 × 10²¹ V/m² where it is small.", "The remaining notes are on the crystal's structure and ground state.", "The magnetic order is undecided, since a rougher run with opposed spins, which are slight within the atomic spheres, ended near or below parallel spins and wasn't followed up. DFT often gives a metal weak moments that the real one lacks, so this one's may not be real."]}, "run_times": {"this_property": ["r²SCAN single point with electric field gradients, 2 runs (10 atoms, spin-polarised): 93 s (1,200 k-points) and 2.1 min (2,688 k-points) on 16 vCPUs (AMD EPYC).", "r²SCAN single point (10 atoms, 540 k-points, spin-polarised): 48 s on 16 vCPUs (AMD EPYC).", "Together these used 72 vCPU-minutes."]}}